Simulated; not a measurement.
{"material": "amorphous Ge₁₁As₆Se₇₄Te₉", "family": "selector and phase-change alloys", "design": {"base": "Se", "second": "Ge", "second_percent": 11, "third": "As", "third_percent": 6, "fourth": "Te", "fourth_percent": 9}, "nominal_atomic_percent": {"As": 6.0, "Ge": 11.0, "Se": 74.0, "Te": 9.0}, "method": "One cell of this glass, which learned potentials quenched from the melt and DFT then relaxed. One cell's values scatter about the glass's. The melts were cooled under a load, which was chosen to bring six trial glasses near their measured densities. So fast a quench leaves more disorder than a real glass has, and the composition may really crystallise or unmix. VASP then calculated the cells in r²SCAN+rVV10 at one k-point, without spin. A cell counts as relaxed if no force is over 0.15 eV/Å. A learned potential proposes how the ions follow a strain or a field, and directions in which it slides are pinned. That can leave one cell's modulus a fifth too high. The moduli are Voigt's averages, an upper bound. Neighbours are counted within 0.4 Å of the sum of their covalent radii but not across four-membered rings, and their means are over the atoms. The mean bond length averages each kind of bond's median. The formation energy is from the elements' crystals and molecules, whose runs had their own cutoff and k-meshes, with no correction. The electrons' responses are plain r²SCAN's. The spectrum is of independent electrons on a finer mesh, with the empty bands raised by HSE06's shift. Tauc's line is fitted where α is 100,000 to 400,000 per cm. The index is at 1550 nm, from that spectrum alone. The index leaves out the defects' absorption, below the Tauc gap or under 0.25 eV in r²SCAN. A nearly gapless cell's index can be a fifth from the others'.", "check_against_measurements": {"summary": "Against measurements on chalcogenide films and glasses, this method's mean error, and its root-mean-square error in a change, were: density 3% low and 4% (32 cases, and 1 with no value); Young's modulus 14% low and 20% (32 cases); index 7% high and 11% (18 cases); dielectric constant κ 4% high and 24% (8 cases, and 2 with no value); Tauc gap 22% low and 29% (27 cases). Over amorphous materials of all sorts, they were 1% high and 2% for 50 bond lengths, and 1% high and 13% for 53 coordination numbers. Between like materials the Tauc gap did no better than predicting no change. There were too few cases to judge dielectric constant κ. No formation energy or thermal conductivity was compared.", "properties": {"density": {"bar": "met", "least_change_taken_as_resolved": "10%"}, "Young's modulus": {"bar": "missed, with an error in a change of 20%, against a bar of 13% and 44% for predicting no change", "least_change_taken_as_resolved": "22%"}, "refractive index": {"bar": "missed, with an error in a change of 11%, against a bar of 3.5% and 22% for predicting no change", "least_change_taken_as_resolved": "13%"}, "mean bond length": {"bar": "missed, with an error in a change of 2.7% among films, against a bar of 2% and 22% for predicting no change", "least_change_taken_as_resolved": "4%"}, "mean coordination number": {"bar": "missed, with an error in a change of 13% (15% among films), against a bar of 10% and 69% for predicting no change", "least_change_taken_as_resolved": "17%"}}, "failed": {"Tauc gap, between like materials": "an error in a change of 29%, against a bar of 9% and 24% for predicting no change"}}, "atoms_in_the_cell": {"As": 6, "Ge": 11, "Se": 74, "Te": 9}, "density_g_per_cm3": 4.319, "youngs_modulus_gpa": 12.418, "mean_coordination": 2.3, "mean_bond_length_angstrom": 2.417, "formation_energy_ev_per_atom": -0.031, "bulk_modulus_gpa": 11.935, "shear_modulus_gpa": 4.681, "failures": [], "structure_from_the_learned_potential": {"cubic_cell_side_angstrom": 14.582, "positions_angstrom": {"As": [[5.791, 11.564, 10.032], [4.398, 0.452, 10.777], [9.143, 10.444, 9.633], [3.869, 4.65, 12.505], [7.566, 8.133, 3.196], [3.565, 10.644, 0.415]], "Ge": [[12.579, 1.276, 6.31], [6.675, 13.781, 7.58], [13.961, 11.082, 7.396], [12.078, 3.896, 12.305], [5.346, 0.548, 13.861], [13.919, 11.452, 11.014], [4.365, 1.543, 6.036], [12.058, 1.921, 9.611], [4.263, 7.311, 10.47], [11.807, 10.405, 12.862], [4.494, 7.686, 13.949]], "Se": [[11.303, 8.322, 11.877], [9.927, 4.812, 11.781], [2.098, 13.77, 1.127], [4.884, 6.695, 5.539], [9.073, 8.912, 11.527], [3.739, 13.807, 12.739], [13.611, 4.89, 10.775], [9.999, 1.166, 8.717], [4.819, 12.54, 6.828], [12.042, 4.274, 9.098], [12.373, 4.611, 5.042], [6.446, 10.876, 12.299], [11.976, 13.623, 5.595], [8.267, 8.131, 0.841], [5.018, 1.927, 1.122], [8.984, 11.69, 3.317], [2.379, 6.284, 11.481], [3.993, 6.499, 3.398], [8.401, 6.251, 7.345], [1.165, 12.637, 7.024], [2.453, 11.249, 3.99], [8.554, 3.521, 2.924], [13.629, 9.701, 1.844], [4.348, 8.89, 6.177], [2.605, 9.041, 13.441], [7.35, 13.415, 9.82], [7.926, 12.571, 12.952], [10.594, 1.559, 0.61], [2.232, 2.968, 13.031], [4.293, 13.993, 4.954], [2.484, 4.233, 7.699], [13.807, 0.997, 8.326], [2.104, 9.831, 2.162], [4.01, 5.526, 0.186], [11.914, 12.378, 7.584], [6.966, 10.426, 3.566], [2.548, 8.725, 7.683], [3.437, 9.412, 9.778], [9.666, 8.073, 4.355], [5.974, 1.85, 11.972], [11.638, 12.137, 11.222], [0.363, 0.061, 14.359], [6.968, 13.617, 0.208], [5.966, 7.48, 12.104], [8.943, 4.62, 13.908], [10.56, 2.516, 6.86], [14.18, 9.781, 9.35], [5.983, 1.48, 7.784], [5.449, 9.185, 0.915], [13.402, 9.701, 5.543], [2.15, 5.114, 4.169], [8.718, 13.484, 6.438], [9.256, 5.917, 5.175], [10.567, 11.07, 0.178], [0.811, 0.383, 4.435], [5.385, 6.029, 8.802], [4.183, 4.029, 9.354], [8.232, 13.711, 4.145], [0.961, 4.495, 2.307], [12.254, 1.542, 11.92], [13.547, 2.557, 4.555], [11.942, 0.154, 2.009], [6.968, 9.861, 8.785], [12.754, 4.342, 14.513], [0.651, 13.405, 10.776], [13.033, 13.436, 0.425], [10.43, 9.264, 7.977], [10.274, 7.009, 8.523], [2.236, 12.666, 9.241], [14.167, 10.45, 13.163], [8.442, 1.624, 1.468], [2.194, 2.055, 6.902], [11.301, 9.43, 1.709], [5.112, 3.26, 4.594]], "Te": [[14.09, 6.478, 13.869], [7.591, 2.606, 5.076], [2.839, 1.096, 2.629], [14.399, 7.047, 1.975], [0.185, 12.509, 4.195], [10.111, 6.347, 0.798], [2.173, 2.008, 10.689], [0.546, 7.755, 5.192], [13.819, 5.832, 6.727]]}}, "structure_relaxed_by_dft": {"cubic_cell_side_angstrom": 14.687, "positions_angstrom": {"As": [[5.803, 11.587, 9.964], [4.352, 0.444, 10.741], [9.189, 10.626, 9.819], [3.882, 4.583, 12.608], [7.903, 8.375, 3.232], [3.869, 10.585, 0.462]], "Ge": [[12.59, 1.219, 6.448], [6.643, 13.836, 7.563], [13.993, 11.108, 7.523], [11.853, 3.924, 12.534], [5.266, 0.438, 13.91], [14.152, 11.482, 11.062], [4.328, 1.47, 5.965], [12.022, 1.972, 9.725], [4.345, 7.226, 10.52], [12.003, 10.575, 12.994], [4.649, 7.601, 13.993]], "Se": [[11.325, 8.457, 12.215], [9.642, 4.822, 12.229], [2.106, 13.789, 0.857], [5.285, 6.956, 5.467], [9.139, 9.261, 11.891], [3.682, 13.855, 12.693], [13.225, 5.115, 10.989], [10.025, 1.063, 8.81], [4.81, 12.559, 6.808], [11.83, 4.315, 9.237], [12.504, 4.583, 5.146], [6.472, 10.897, 12.257], [12.037, 13.629, 5.772], [8.929, 8.616, 1.004], [4.958, 1.748, 1.161], [8.921, 11.923, 3.231], [2.428, 6.234, 11.489], [4.211, 6.597, 3.455], [8.608, 6.414, 7.348], [1.045, 12.692, 6.994], [2.338, 11.076, 3.973], [8.583, 3.499, 2.846], [14.034, 10.594, 1.954], [4.604, 9.109, 6.165], [2.854, 9.089, 13.505], [7.269, 13.51, 9.842], [7.887, 12.603, 13.008], [10.419, 1.405, 0.36], [2.219, 2.916, 13.113], [4.098, 14.002, 4.948], [2.514, 4.171, 7.747], [13.828, 1.07, 8.469], [2.296, 9.703, 2.084], [3.982, 5.505, 0.177], [12.002, 12.463, 7.815], [6.949, 10.58, 3.451], [2.804, 8.822, 7.673], [3.566, 9.367, 9.85], [9.816, 8.662, 4.65], [5.939, 1.751, 12.03], [11.874, 12.203, 11.235], [0.449, 0.14, 14.22], [6.862, 13.601, 0.158], [6.081, 7.288, 12.136], [8.906, 4.865, 14.457], [10.524, 2.393, 6.917], [14.454, 9.793, 9.418], [5.975, 1.432, 7.686], [5.706, 9.04, 0.856], [13.288, 9.667, 5.744], [2.324, 5.4, 4.448], [8.73, 13.542, 6.51], [9.809, 6.416, 5.33], [10.813, 11.517, 0.14], [0.194, 0.034, 3.621], [5.428, 5.997, 8.782], [4.27, 4.012, 9.358], [8.293, 13.924, 4.214], [1.012, 4.856, 2.647], [12.263, 1.6, 12.023], [13.62, 2.505, 4.711], [12.087, 0.373, 1.806], [7.114, 9.912, 8.822], [12.667, 4.067, 0.062], [0.783, 13.423, 10.706], [13.159, 13.738, 0.203], [10.631, 9.327, 8.409], [10.198, 7.098, 8.939], [2.256, 12.672, 9.062], [14.392, 10.507, 13.218], [8.395, 1.511, 1.454], [2.221, 1.984, 6.957], [11.761, 10.136, 1.834], [5.026, 3.201, 4.507]], "Te": [[14.431, 5.89, 14.183], [7.552, 2.696, 4.993], [2.757, 0.924, 2.511], [14.295, 6.97, 1.983], [14.652, 12.265, 4.055], [10.38, 6.525, 1.021], [2.16, 2.029, 10.737], [0.418, 7.844, 5.329], [13.908, 5.857, 6.841]]}}, "run_times": ["melt and quench on a learned NEP in LAMMPS, and an anneal on PET-MAD-S 1.6, 6 runs (100 atoms): 685 to 764 s each on 4 vCPUs (Intel Xeon).", "r²SCAN+rVV10 relaxation in VASP, 6 runs (100 atoms): 620 to 1,971 s each on 16 vCPUs (AMD EPYC).", "r²SCAN response to a field in VASP, 3 runs (100 atoms): 2,363 to 2,807 s each on 16 vCPUs (AMD EPYC).", "r²SCAN+rVV10 force constants in VASP, 3 runs (100 atoms): 487 to 849 s each on 16 vCPUs (AMD EPYC, Intel Xeon).", "r²SCAN+rVV10 elastic constants in VASP, 6 runs (100 atoms): 823 to 1,274 s each on 16 vCPUs (AMD EPYC, Intel Xeon).", "HSE06 levels in VASP, 4 runs (100 atoms): 158 to 230 s each on 16 vCPUs (AMD EPYC, Intel Xeon).", "r²SCAN optical spectrum in VASP, 4 runs (100 atoms): 502 to 868 s each on 16 vCPUs (AMD EPYC, Intel Xeon).", "r²SCAN response to a field in VASP, with no result: 112 s on 16 vCPUs (Intel Xeon)."]}